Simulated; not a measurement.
{"reaction": "Sr(OMe)2 → Sr(OMe) + OMe", "what": "Loss of OMe from dimethoxostrontium as a radical, in the gas", "ligands": {"OMe": "methoxo"}, "about": "Each species is calculated as one uncharged molecule in vacuum, in its lowest form found, whatever its form in a real solid, liquid or vapour. Molecules are chosen to fill series, and some have never been made.", "series": ["Loss of OMe from M(OMe)2 as a radical, in the gas", "Loss of X from SrX2 as a radical, in the gas"], "method": {"program": "The DFT code, in Gaussian basis sets, with all electrons and scalar relativity (X2C).", "structures": "Shapes, conformers and spins were searched with the learned potential OrbMol-v2. The lowest few of each spin were then relaxed in PBE0-D3(BJ), which also gave the harmonic vibrations. That used x2c-TZVPPall on C and H, and the energies' basis on other atoms.", "energies": "Single points on those structures, each with a search for lower electronic states, in x2c-TZVPPall (quadruple zeta from K on) with added diffuse functions, and with no counterpoise correction. Open shells are unrestricted, and so is a singlet where that lowers it. Each species has the spin that is lowest in ωB97M-V, which is the main method. ωB97M(2) is a double hybrid.", "CCSD(T)": "On restricted Hartree–Fock orbitals, in x2c-TZVPPall, plus MP2's change on going to x2c-QZVPPall with added diffuse functions. Hf to Hg instead have cc-pwCVTZ-PP and cc-pwCVQZ-PP, with core potentials. The valence is correlated, with any shells just under it, and the rest is frozen. It isn't extrapolated to a complete basis.", "thermal_terms": "An ideal gas at 1 bar, of rigid rotors with PBE0-D3(BJ)'s unscaled harmonic vibrations. The entropy of modes under about 100 cm⁻¹ is damped by Grimme's formula. Only one conformer counts, so entropies and free energies of floppy molecules are rough. All the methods share these terms, and the spin–orbit shift.", "charges_and_bond_orders": "Intrinsic charges and spin populations come from the DFT code's own form of intrinsic atomic orbitals, and bond orders are Wiberg–Mayer indices in similar orbitals.", "spin_orbit_coupling": "Its shift is that of self-consistent two-component PBE0, in a triple-zeta basis with spin–orbit core potentials on heavy atoms. A light degenerate radical has its first-order lowering instead, and a free F, Cl or Br atom has its hydride's shift plus that lowering (an atom's from the DFT code's built-in PBE atom)."}, "check_against_measurements": "This reaction counts as unchecked, as the check had too few cases like it. On 36 measured main-group bond enthalpies (nearly all to H, halogens or alkyls, and none of them to Ga or In), ωB97M-V is off by a mean of 10 kJ/mol (3.1%), and passes the marks that were set beforehand.", "check_of_the_search": "Of 139 random reactions that were searched again, with 2.5 times the effort and other random starts, 0 of 263 species and 2 of 32 saddles came out over 4 kJ/mol lower. The largest fall in a barrier was 41 kJ/mol (13%). The reaction enthalpies moved by a mean of 0.1 kJ/mol (0.04%). That leaves out 1 whose repeat hadn't ended.", "products_less_reactants": {"enthalpy_at_298_K_kJ_per_mol": {"ωB97M-V": 378.8, "PBE0-D3(BJ)": 353.5, "r²SCAN-D4": 357.8, "ωB97M(2)": 369.1, "CCSD(T)": 381.4}, "agreement": "The 5 values agree on its sign. They span 28 kJ/mol, or 7% of ωB97M-V's.", "its_parts_kJ_per_mol": {"ωB97M-V electronic energy": 389.6, "spin–orbit shift": -0.8, "PBE0-D3(BJ) zero-point energy": -9.6, "heating to 298 K": -0.4}, "PBE0-D3(BJ)_entropy_at_298_K_J_per_mol_K": 129, "ωB97M-V_Gibbs_energy_at_1_bar_kJ_per_mol": {"298 K": 340, "500 K": 311, "700 K": 282}, "D3(BJ)_dispersion's_part_of_PBE0's_value_kJ_per_mol": 1.6}, "the_broken_bond_in_PBE0-D3(BJ)": {"ligand": "OMe", "distances_Å": {"Sr–O": 2.15}, "bond_order": 0.32, "relaxed_force_constant_N_per_m": 198, "ligand's_intrinsic_charge_e": -0.96, "ligand's_Bader_charge_e": -0.82, "electronic_energy_to_part_the_unrelaxed_fragments_kJ_per_mol": 371, "their_relaxation_afterwards_kJ_per_mol": {"the rest": -3, "the ligand": -5}}, "ceilings_on_the_rate": {"method": "A rough ceiling, as no path was searched: the equilibrium constant, times the rate at which the two products would rejoin if every collision of hard spheres 5 Å across did so, and at most kT/h. A barrier to rejoining, a change of spin or the need to line up makes the real rate lower, perhaps by powers of ten. It's the forward rate alone, in the high-pressure limit, so a small molecule at a reactor's pressure can be far slower, and a surface far faster. The rates aren't checked against measurements, and an error of 10 kJ/mol changes one 8-fold at 300 °C. The methods share their entropies, whose error can be tenfold too, and isn't in the spread.", "200 °C": {"log10_of_the_rate_per_s": {"ωB97M-V": -24.9, "PBE0-D3(BJ)": -22.1, "r²SCAN-D4": -22.6, "ωB97M(2)": -23.8, "CCSD(T)": -25.2}, "spread_across_methods_in_powers_of_ten": 3.1, "in_ωB97M-V": {"set_by": "the products' parting", "ΔH_kJ_per_mol": 377, "log10_of_the_prefactor_of_exp(−ΔH/RT)_per_s": 16.7}}, "300 °C": {"log10_of_the_rate_per_s": {"ωB97M-V": -17.6, "PBE0-D3(BJ)": -15.3, "r²SCAN-D4": -15.6, "ωB97M(2)": -16.7, "CCSD(T)": -17.8}, "spread_across_methods_in_powers_of_ten": 2.5, "in_ωB97M-V": {"set_by": "the products' parting", "ΔH_kJ_per_mol": 376, "log10_of_the_prefactor_of_exp(−ΔH/RT)_per_s": 16.7}}, "400 °C": {"log10_of_the_rate_per_s": {"ωB97M-V": -12.4, "PBE0-D3(BJ)": -10.4, "r²SCAN-D4": -10.8, "ωB97M(2)": -11.6, "CCSD(T)": -12.6}, "spread_across_methods_in_powers_of_ten": 2.2, "in_ωB97M-V": {"set_by": "the products' parting", "ΔH_kJ_per_mol": 375, "log10_of_the_prefactor_of_exp(−ΔH/RT)_per_s": 16.7}}}, "species": [{"species": "Sr(OMe)2", "name": "dimethoxostrontium", "formula": "C2H6O2Sr", "spin": "singlet", "starts_relaxed": {"by the learned potential": 32, "by DFT, until clearly higher": 1}, "in_PBE0-D3(BJ)": {"bonds_to_the_centre": [{"ligand": "OMe", "count": 2, "distances_Å": {"Sr–O": 2.15}, "bond_order": 0.32, "relaxed_force_constant_N_per_m": 198, "ligand's_intrinsic_charge_e": -0.96}], "angles_degrees": {"O–Sr–O": [139]}, "centre's_charge_e": {"intrinsic": 1.92, "Bader": 1.64}, "dipole_moment_D": 4.07, "highest_filled_level_eV": -6.17, "orbital_gap_eV": 4.84, "zero_point_energy_kJ_per_mol": 210.7, "entropy_at_298_K_J_per_mol_K": 394, "strongest_harmonic_infrared_bands_[cm⁻¹,km/mol]": [[165, 127], [398, 205], [1179, 665], [2936, 423], [2975, 374]], "atoms_Å": "Sr 0.000 0.000 0.000; C 1.663 1.905 -2.452; O 0.928 1.164 -1.551; H 2.097 2.809 -1.995; H 1.054 2.247 -3.304; H 2.503 1.334 -2.876; C 0.977 -1.396 3.082; O 0.497 -0.889 1.893; H 1.200 -0.605 3.815; H 0.256 -2.076 3.565; H 1.907 -1.970 2.948"}}, {"species": "Sr(OMe)", "name": "methoxostrontium", "formula": "CH3OSr", "spin": "doublet", "⟨S²⟩_in_ωB97M-V": 0.75, "starts_relaxed": {"by the learned potential": 24, "by DFT, until clearly higher": 3}, "in_PBE0-D3(BJ)": {"bonds_to_the_centre": [{"ligand": "OMe", "count": 1, "distances_Å": {"Sr–O": 2.089}, "bond_order": 0.34, "relaxed_force_constant_N_per_m": 246, "ligand's_intrinsic_charge_e": -0.98}], "centre's_charge_e": {"intrinsic": 0.98, "Bader": 0.81}, "centre's_intrinsic_spin_population": 0.97, "dipole_moment_D": 1.62, "highest_filled_level_eV": -3.68, "orbital_gap_eV": 2.06, "zero_point_energy_kJ_per_mol": 105.6, "entropy_at_298_K_J_per_mol_K": 290, "strongest_harmonic_infrared_bands_[cm⁻¹,km/mol]": [[414, 44], [1189, 368], [1474, 20], [2959, 204], [3006, 106]], "atoms_Å": "Sr 0.000 0.000 0.000; C -0.541 3.164 -1.323; O -0.325 1.904 -0.796; H -1.320 3.155 -2.099; H -0.863 3.880 -0.553; H 0.368 3.576 -1.785"}}, {"species": "OMe", "name": "methoxyl radical", "formula": "CH3O", "smiles": "C[O]", "spin": "doublet", "⟨S²⟩_in_ωB97M-V": 0.754}], "run_times": ["search over shapes, conformers and spins, with the learned potential OrbMol-v2, 3 runs (5 to 11 atoms): 16 to 45 s each on 4 vCPUs (AMD EPYC, Intel Xeon).", "PBE0-D3(BJ) relaxations and vibrations, in the DFT code, 3 runs (5 to 11 atoms): 26 to 270 s each on 4 vCPUs (AMD EPYC).", "single points in four functionals, with PBE0's charges and bond orders, in the DFT code, 3 runs (5 to 11 atoms): 17 to 130 s each on 4 vCPUs (AMD EPYC).", "PBE0 single points without and with spin–orbit coupling, in the DFT code, 3 runs (5 to 11 atoms): 7 to 29 s each on 4 vCPUs (AMD EPYC).", "CCSD(T) in a triple-zeta basis, and MP2 in a quadruple-zeta one, in the DFT code (11 atoms): 72 s on 16 vCPUs (AMD EPYC).", "CCSD(T) in a triple-zeta basis, and MP2 in a quadruple-zeta one, in the DFT code (6 atoms): 84 s on 8 vCPUs (AMD EPYC).", "CCSD(T) in a triple-zeta basis, and MP2 in a quadruple-zeta one, in the DFT code (5 atoms): 16 s on 4 vCPUs (AMD EPYC).", "PBE0-D3(BJ) single points of the two unrelaxed fragments, in the DFT code (6 atoms): 14 s on 4 vCPUs (AMD EPYC)."]}